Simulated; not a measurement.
{"formula": "Cs3SbSeS3", "space_group": "R3c", "property": "Bader charges", "method": {"name": "r²SCAN+rVV10, with Bader's analysis of the density", "program": "our DFT code", "known_error": "In our tests on over 100 crystals, our DFT code's and VASP's mean charges of an element differed by 0.01 e in the median, and by about 0.3 e at most, in perchlorates, where our DFT code's match a calculation with all the electrons."}, "notes": ["A Bader charge is not an oxidation state: in a salt it's usually smaller, and in an alloy it also counts how the atoms share the space.", "Our own script averages the atoms' charges, and gives any maximum of the density on a bond between two like atoms of a non-metal or metalloid to those atoms.", "The values leave out spin–orbit coupling.", "The remaining notes are on the crystal's structure and ground state.", "The gap in r²SCAN+rVV10 is typically 20 to 30% too narrow, by our tests."], "structure": {"cell": {"a": 12.366, "c": 13.266}, "sites": [["Cs", "18b", -0.0033, 0.4399, 0], ["Sb", "6a", 0, 0, -0.0066], ["Se", "6a", 0, 0, 0.1803], ["S", "18b", 0.1973, 0.4624, 0.6019]], "relaxed_in": "r²SCAN+rVV10", "starting_structure": "a calculated one, made by putting other elements into a structure from the Materials Project or the Crystallography Open Database and relaxing it with the learned potential PET-OMat"}, "values": {"mean_charges_e": {"Cs": 0.81, "Sb": 1.53, "Se": -0.86, "S": -1.03}, "mean_basin_volumes_Å3": {"Cs": 38.8, "Sb": 20.1, "Se": 42.5, "S": 37.5}}, "ground_state": {"method": "r²SCAN+rVV10", "program": "our DFT code", "energy_above_hull_meV_per_atom": 28, "magnetic_order": "none"}, "run_times": {"this_property": ["Our DFT code, r²SCAN+rVV10 single point with Bader charges (16 atoms, 80 k-points): 48 s on 4 vCPUs (Intel Xeon)."]}}